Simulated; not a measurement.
{"property": "formation energy and charge levels of a defect in a 2D semiconductor or insulator", "host": "monolayer MoTe₂ (2H)", "formula": "MoTe2", "defect": "Ni on a site of Mo beside a vacancy on a site of Te", "symbol": "Ni_Mo–v_Te", "series": ["Atoms on a site of Mo, beside a vacancy on a site of Te, in monolayer MoTe₂, with what is put in changing", "Monolayers with Ni on the site of a cation beside a vacancy on the site of an anion, with the host changing"], "method": "Plane-wave PAW DFT in our DFT code, on a free-standing monolayer that repeats only in its plane, with no symmetry and no vibrations. r²SCAN+rVV10 made 86 rough relaxations in a cell of 36 sites at one k-point, from different sites, remade bonds, random moves and net spins, and from the lowest neutral shapes among 120 relaxations in a learned potential. The search had no starts from the learned potential PET-MAD. In 3,051 other cases its starts gave a neutral form over 0.1 eV (4% of a typical gap) below the other first starts' in 1.0%, and such a form of another defect in 2.4%. That test covered only neutral states. r²SCAN+rVV10 relaxed the lowest few at each charge in the main cell of 108 sites at Γ, and HSE06, which has no dispersion here, relaxed the lowest few of those, and each charge's shape at the next. r²SCAN+rVV10 also tried HSE06's lowest. rev-vdW-DF2 relaxed only r²SCAN+rVV10's lowest, or failing that HSE06's. Each of these three functionals has its own lattice, which is held. Forces were brought under 0.025 eV/Å. The charges from −2 to +2 were tried. The screened hybrid is a single point on HSE06's structure. It is r²SCAN with a share of exact exchange that follows the sheet's calculated screening, from 5% at short range to 100% at long range. Spin–orbit coupling is only in the values that name it, which are single points with any moment along the normal. Each listed charge's lowest state in the main cell was tested by our DFT code's search for lower electronic states. A charged cell is corrected to a lone defect by our own form of the dielectric-slab correction (after Komsa and others, Phys. Rev. X 4, 031044), with r²SCAN+rVV10's static polarisabilities and the far atoms' potentials.", "lab_check_and_known_error": "This kind missed its lab check for levels, sites and ionisation energies, and passed it for the type of doping. The levels were measured by tunnelling in Mo and W dichalcogenides on substrates, while these sheets are free, and are themselves uncertain by 0.1 to 0.35 eV. With spin–orbit shifts added, HSE06's one-electron levels missed 21 measured depths by 0.30 eV on average (14% of the gap, against a mark of 10%), mostly by being shallower, and ordered 87% of clearly different pairs rightly. Its charge transition levels missed 12 by 0.29 eV (15%), the screened hybrid's by 0.27 (14%), and both ordered only 55% rightly. HSE06 had the measured type of doping in 24 of 26 cases, and the site, shape or spin in 10 of 14, some of them measured on thicker crystals, and two hosts' ionisation energies missed by 3% on average. Before doubtful measurements were set aside those were 25 of 29, 10 of 15 and, for three hosts, 6%. No formation energy was checked against a measurement. In r²SCAN+rVV10, and mostly in Mo and W dichalcogenides, a cell about twice as large moved formation energies and levels by 0.02 eV on average (under 1% of the mean energy or gap), though a shallow carrier's can move by 0.2. In that functional VASP repeated 49 formation energies to 0.02 eV on average (0.7% of their mean size), and 99 levels to under 0.01 eV (0.3% of the gap). In 59 cases from across this kind, a search with three times the starts found an HSE06 state that was over 0.1 eV lower (4% of a typical gap) at 10 of 195 charges, by up to 0.85 eV, though at none in a Mo or W dichalcogenide.", "definitions": "A defect counts as named while its guests stay near their sites and no other atom leaves its own by most of a bond. Other defects of the same atoms, such as swaps, weren't searched in full. Charge transition levels are thermodynamic, between the lowest shapes and spins found at each charge, and include the weakly screened energy of charging a sheet in vacuum. Of the band gaps, only the screened hybrid's and G₀W₀'s have that energy too, so a level just beyond another method's edge (a negative depth) can be inside a free sheet's gap. The screened hybrid's depths can be a few tenths of an eV too large, as its gap is mostly wider than G₀W₀'s and lacks spin–orbit coupling. A substrate or a dielectric would narrow the gap, and make donors and acceptors shallower. A carrier spreads over the cell if its mean weight on the outer half of the atoms is over 60% of that on all. A charge that is only such a carrier isn't counted, and a method that doesn't hold a charge has no value for its levels. A defect that is positive at mid-gap acts as a donor, and one that is negative as an acceptor, while a neutral one may still be a deep trap. There two charges are given where a level lies within 0.1 eV, and a neutral defect's spread carrier counts as given up. The screening length is 2π times the in-plane polarisability. One-electron levels are Kohn–Sham eigenvalues above that method's valence band, aligned by the far atoms with no charge correction. They're among the ten bands on either side of the last filled one, less those that spread over the cell. Without spin or spin–orbit coupling each holds two electrons. HSE06's solid reservoirs have r²SCAN+rVV10's cells, which are scaled to its own minimum unless they hold layers, chains or molecules. In a limit that is rich in one of the host's elements, the monolayer sets the other's, and no further compound is considered. A method in which the monolayer is unstable against its elements has no such limits. Heights count from the bent sheet, and nearest atoms are in Å from the defect's middle, with z along the normal. Moments are Hirshfeld's. A small v is a vacancy.", "notes": ["The functionals differ over magnetic metals, and HSE06 suits them least, so formation energies from metallic Ni are less sure, though the levels don't rest on that. In HSE06, r²SCAN+rVV10 and rev-vdW-DF2 that metal has 0.9, 0.7 and 0.6 μB, and a cohesion of 3.4, 4.8 and 4.9 eV an atom.", "Ni_Mo–v_Te(+1) has opposed moments in HSE06, which favours them, so it may be a broken-symmetry stand-in for the true spin state. Its largest moment is 1.2 μB there, and 1.1 in r²SCAN+rVV10.", "Ni_Mo–v_Te(0) has another spin within 0.05 eV in HSE06, so its spin is undecided.", "Ni_Mo–v_Te(0) has opposed moments in HSE06, which favours them, so it may be a broken-symmetry stand-in for the true spin state. Its largest moment is 1.2 μB there, and 1.1 in r²SCAN+rVV10.", "Ni_Mo–v_Te(-1) has another spin within 0.05 eV in HSE06, so its spin is undecided.", "Ni_Mo–v_Te(-1) has opposed moments in HSE06, which favours them, so it may be a broken-symmetry stand-in for the true spin state. Its largest moment is 1.3 μB there, and 1.0 in r²SCAN+rVV10.", "Ni_Mo–v_Te(-2) has another spin within 0.05 eV in HSE06, so its spin is undecided.", "Ni_Mo–v_Te(-2) has opposed moments in HSE06, which favours them, so it may be a broken-symmetry stand-in for the true spin state. Its largest moment is 1.4 μB there, and 1.1 in r²SCAN+rVV10.", "In HSE06 the level to the charge +2 lies well inside the valence band, and isn't listed.", "In the screened hybrid the charge -2 isn't listed as stable, since it's the lowest only at Fermi levels where the perfect sheet itself traps carriers, or within 0.05 eV of those."], "host_values": {"lattice_constants_Å": {"HSE06": [3.512], "r²SCAN+rVV10": [3.54], "rev-vdW-DF2": [3.538]}, "bonds_in_HSE06_Å": {"Mo–Te": [2.7]}, "band_gap_eV": {"HSE06": 1.57, "screened hybrid": 1.9, "r²SCAN+rVV10": 1.17, "rev-vdW-DF2": 1.11, "r²SCAN+rVV10 with spin–orbit coupling": 1.04, "G₀W₀ from r²SCAN, on HSE06's structure": 1.67}, "valence_band_from_the_vacuum_eV": {"HSE06": -5.22, "screened hybrid": -5.4, "r²SCAN+rVV10": -5.08, "rev-vdW-DF2": -5.08, "r²SCAN+rVV10 with spin–orbit coupling": -4.95}, "static_screening_length_in_r²SCAN+rVV10_Å": 67.6, "carriers_trapped_by_the_perfect_sheet": {"about": "In the same cells and methods, the sheet with no defect was searched for a pair of holes or of electrons that traps itself, from joined atoms and broken bonds, and in HSE06 for a single carrier, from a few distortions. A positive depth means that they are lower trapped than in the band, and a negative one that the state is metastable. No barrier to trapping was calculated, and none of this was checked against a measurement.", "states": [{"carriers": "an electron", "structure_in_HSE06": "No bond is made or broken. The largest moment is 0.78 μB, on Mo.", "transition": "(0/-1)", "below_the_conduction_band_eV": {"HSE06": -0.06, "screened hybrid": 0.02}}, {"carriers": "two electrons", "structure_in_HSE06": "No bond is made or broken. The largest moment is 0.80 μB, on Mo.", "transition": "(0/-2)", "below_the_conduction_band_eV": {"HSE06": -0.33, "screened hybrid": -0.24}}]}, "formation_energy_eV_per_formula_unit": {"HSE06": -1.0, "r²SCAN+rVV10": -0.66, "rev-vdW-DF2": -0.53}}, "formation_energy_when_neutral_eV": {"from fcc Ni, bcc Mo and solid Te (P3_121)": {"HSE06": 3.08, "r²SCAN+rVV10": 3.0, "rev-vdW-DF2": 3.03}, "on the two limits": "They are lower bounds, since a guest's own compounds with the host's elements may form first, which can raise them by several eV.", "Mo-rich, with Ni from fcc Ni": {"HSE06": 2.58, "r²SCAN+rVV10": 2.67, "rev-vdW-DF2": 2.76}, "Te-rich, with Ni from fcc Ni": {"HSE06": 2.08, "r²SCAN+rVV10": 2.33, "rev-vdW-DF2": 2.5}}, "energy_to_part_it_into_its_two_neutral_defects_eV": {"HSE06": 1.85, "r²SCAN+rVV10": 1.86, "rev-vdW-DF2": 1.55}, "charge_with_the_Fermi_level_at_mid_gap": {"HSE06": "0 or -1", "screened hybrid": "0 or -1", "r²SCAN+rVV10": "0 or -1", "rev-vdW-DF2": "0 or -1"}, "charges_stable_within_the_gap": {"HSE06": [1, 0, -1], "screened hybrid": [1, 0, -1]}, "charge_transition_levels": [{"transition": "(+1/0)", "from_the_vacuum_eV": {"HSE06": -4.97, "screened hybrid": -4.91, "r²SCAN+rVV10": -4.96, "rev-vdW-DF2": -5.04, "r²SCAN+rVV10 with spin–orbit coupling": -4.94}, "above_the_valence_band_eV": {"HSE06": 0.25, "screened hybrid": 0.49, "r²SCAN+rVV10": 0.11, "rev-vdW-DF2": 0.04, "r²SCAN+rVV10 with spin–orbit coupling": 0.0}, "below_the_conduction_band_eV": {"HSE06": 1.32, "screened hybrid": 1.41, "r²SCAN+rVV10": 1.06, "rev-vdW-DF2": 1.07, "r²SCAN+rVV10 with spin–orbit coupling": 1.03}}, {"transition": "(0/-1)", "from_the_vacuum_eV": {"HSE06": -4.43, "screened hybrid": -4.36, "r²SCAN+rVV10": -4.39, "rev-vdW-DF2": -4.46, "r²SCAN+rVV10 with spin–orbit coupling": -4.37}, "above_the_valence_band_eV": {"HSE06": 0.79, "screened hybrid": 1.04, "r²SCAN+rVV10": 0.68, "rev-vdW-DF2": 0.62, "r²SCAN+rVV10 with spin–orbit coupling": 0.58}, "below_the_conduction_band_eV": {"HSE06": 0.78, "screened hybrid": 0.86, "r²SCAN+rVV10": 0.49, "rev-vdW-DF2": 0.49, "r²SCAN+rVV10 with spin–orbit coupling": 0.46}}, {"transition": "(-1/-2)", "from_the_vacuum_eV": {"HSE06": -3.56, "screened hybrid": -3.51, "r²SCAN+rVV10": -3.55, "rev-vdW-DF2": -3.51, "r²SCAN+rVV10 with spin–orbit coupling": -3.53}, "above_the_valence_band_eV": {"HSE06": 1.65, "screened hybrid": 1.89, "r²SCAN+rVV10": 1.53, "rev-vdW-DF2": 1.57, "r²SCAN+rVV10 with spin–orbit coupling": 1.42}, "below_the_conduction_band_eV": {"HSE06": -0.08, "screened hybrid": 0.01, "r²SCAN+rVV10": -0.36, "rev-vdW-DF2": -0.47, "r²SCAN+rVV10 with spin–orbit coupling": -0.38}, "notes_on_the_results": {"caution": ["In HSE06 and the screened hybrid the perfect sheet's own level for trapped electrons is deeper than this one or within 0.2 eV of it, so in this step the defect holds them little better, if at all."]}}], "agreement_of_the_methods": "HSE06, r²SCAN+rVV10 and rev-vdW-DF2 agree on the sign of the formation energy from the elements, and span 0.08 eV, or 3% of the largest. HSE06, screened hybrid, r²SCAN+rVV10 and rev-vdW-DF2 agree on its charge at mid-gap, though a level lies close to there. From the vacuum, the 4 functionals' (+1/0) levels span 0.13 eV, or 8% of HSE06's gap. From the vacuum, the 4 functionals' (0/-1) levels span 0.10 eV, or 6% of HSE06's gap. From the vacuum, the 4 functionals' (-1/-2) levels span 0.05 eV, or 3% of HSE06's gap.", "states": [{"charge": 1, "method": "HSE06", "net_spin_μB": 3, "structure": "One Te lies 1.79 Å inwards and 0.24 Å sideways from a site of Te, with 1 Ni at 2.50 Å and 2 Mo at 2.58 Å. One Ni lies 0.71 Å sideways from a site of Mo, with 5 Te at 2.49 Å and 2 Mo at 2.99 Å. A site of Te is empty, and around it Mo–Mo is 4.27 Å, against 3.51 Å in the perfect sheet.", "largest_moments_μB": ["Mo 1.19", "Mo 1.18", "Mo -0.34", "Mo 0.27", "Mo 0.27", "Mo 0.21", "Mo 0.20"], "Bader_charges_e": ["Te -0.26", "Ni -0.05"], "one_electron_levels_in_the_gap_eV": {"HSE06": ["0.90: up, empty, 57% on Mo, 31% on Te, 11% on Ni", "1.23: up, empty, 65% on Mo, 35% on Te", "1.38: up, empty, 56% on Te, 41% on Mo", "1.45: up, empty, 65% on Mo, 34% on Te", "0.77: down, empty, 71% on Mo, 27% on Te", "0.91: down, empty, 69% on Mo, 30% on Te", "1.08: down, empty, 50% on Mo, 36% on Te, 14% on Ni", "1.38: down, empty, 65% on Mo, 31% on Te"], "r²SCAN+rVV10 with spin–orbit coupling": ["0.31: empty", "0.44: empty", "0.48: empty", "0.64: empty", "0.76: empty", "0.81: empty", "0.98 (×2): empty", "1.02: empty"]}, "charge_correction_eV": 0.65, "nearest_atoms": ["Te 0.00 0.51 0.00", "Ni 0.00 -2.00 0.00", "Te 1.80 -2.26 1.70", "Te 1.80 -2.26 -1.71", "Te -1.80 -2.26 1.70", "Te -1.80 -2.26 -1.71", "Mo 2.13 1.95 0.00", "Mo -2.13 1.95 0.00", "Mo -1.84 -4.35 0.00", "Mo 1.84 -4.35 0.00", "Te -1.77 3.78 1.89", "Te 1.77 3.78 1.89", "Te -1.77 3.78 -1.89", "Te 1.77 3.78 -1.89", "Te 3.60 0.72 1.88", "Te 3.60 0.73 -1.88", "Te -3.60 0.72 1.87", "Te -3.60 0.72 -1.88", "Mo 3.67 -1.21 0.00", "Mo -3.67 -1.21 0.00", "Te 0.00 -5.32 1.77", "Te 0.00 -5.32 -1.77", "Mo 0.00 4.62 0.00"], "next_states_found": [{"higher_by_eV": {"HSE06": 0.08}, "net_spin_μB": 1, "structure": "One Te lies 1.78 Å inwards and 0.21 Å sideways from a site of Te, with 1 Ni at 2.51 Å and 2 Mo at 2.58 Å. One Ni lies 0.69 Å sideways from a site of Mo, with 5 Te at 2.49 (×4) and 2.51 Å and 2 Mo at 3.00 Å. A site of Te is empty, and around it Mo–Mo is 4.32 Å, against 3.51 Å in the perfect sheet. Of the host's atoms, these have drawn together: Mo–Mo from 3.51 to 3.16 Å (×2). Its moments are opposed (a broken-symmetry state), so this isn't a true gap between multiplets."}]}, {"charge": 0, "method": "HSE06", "net_spin_μB": 2, "structure": "One Te lies 1.79 Å inwards and 0.27 Å sideways from a site of Te, with 1 Ni at 2.50 Å and 2 Mo at 2.57 and 2.59 Å. One Ni lies 0.74 Å sideways from a site of Mo, with 5 Te at 2.49 Å and 2 Mo at 2.97 and 2.99 Å. A site of Te is empty, and around it Mo–Mo is 4.22 Å, against 3.51 Å in the perfect sheet.", "largest_moments_μB": ["Mo 1.21", "Mo 1.21", "Mo -0.62", "Mo -0.30", "Mo 0.24", "Mo 0.22", "Te -0.13"], "Bader_charges_e": ["Te -0.27", "Ni -0.05"], "one_electron_levels_in_the_gap_eV": {"HSE06": ["0.17: up, filled, 66% on Mo, 33% on Te", "0.97: up, empty, 57% on Mo, 31% on Te, 11% on Ni", "1.35: up, empty, 66% on Mo, 34% on Te", "1.47: up, empty, 56% on Te, 41% on Mo", "1.54: up, empty, 62% on Mo, 35% on Te", "0.20: down, filled, 70% on Mo, 28% on Te", "0.88: down, empty, 70% on Mo, 28% on Te", "1.13: down, empty, 50% on Mo, 37% on Te, 14% on Ni", "1.48: down, empty, 58% on Mo, 35% on Te, 7% on Ni"], "r²SCAN+rVV10 with spin–orbit coupling": ["0.10: filled", "0.17: filled", "0.42: empty", "0.56: empty", "0.69: empty", "0.86: empty", "0.90: empty", "1.03: empty"]}, "nearest_atoms": ["Te 0.02 0.49 0.00", "Ni -0.02 -2.01 0.00", "Te -1.81 -2.27 -1.71", "Te -1.81 -2.27 1.72", "Te 1.79 -2.25 -1.69", "Te 1.79 -2.25 1.70", "Mo 2.12 1.98 0.00", "Mo -2.11 1.96 0.00", "Mo -1.85 -4.35 0.00", "Mo 1.84 -4.34 0.00", "Te -1.76 3.80 -1.89", "Te -1.76 3.80 1.89", "Te 1.77 3.82 -1.88", "Te 1.77 3.82 1.88", "Te -3.58 0.74 1.87", "Te -3.58 0.73 -1.87", "Te 3.60 0.74 1.86", "Te 3.60 0.73 -1.86", "Mo -3.66 -1.21 0.00", "Mo 3.67 -1.24 0.00", "Te 0.00 -5.31 1.76", "Te 0.00 -5.31 -1.76", "Mo -0.01 4.64 0.00"], "next_states_found": [{"higher_by_eV": {"HSE06": 0.04}, "net_spin_μB": 4, "structure": "One Te lies 1.79 Å inwards and 0.23 Å sideways from a site of Te, with 1 Ni at 2.52 Å and 2 Mo at 2.58 Å. One Ni lies 0.72 Å sideways from a site of Mo, with 5 Te at 2.50 (×4) and 2.52 Å and 2 Mo at 2.98 and 3.00 Å. A site of Te is empty, and around it Mo–Mo is 4.15 Å, against 3.51 Å in the perfect sheet. Of the host's atoms, these have drawn together: Mo–Mo from 3.51 to 3.09 Å."}, {"higher_by_eV": {"HSE06": 0.09}, "net_spin_μB": 2, "structure": "One Te lies in the sheet's middle plane, in a hollow, with 1 Ni at 2.40 Å and 2 Mo at 2.52 Å. One Ni lies 1.00 Å sideways from a site of Mo, with 5 Te at 2.40 and 2.50 (×4) Å and 2 Mo at 2.87 Å. A site of Te is empty, and around it Mo–Mo is 2.92 Å, against 3.51 Å in the perfect sheet. A site of Te is empty, and around it Mo–Mo is 2.92 Å, against 3.51 Å in the perfect sheet. Of the host's atoms, these have drawn together: Mo–Mo from 3.51 to 2.92 Å and Mo–Mo from 3.51 to 3.09 Å (×2)."}]}, {"charge": -1, "method": "HSE06", "net_spin_μB": 1, "structure": "One Te lies 1.79 Å inwards and 0.29 Å sideways from a site of Te, with 1 Ni at 2.50 Å and 2 Mo at 2.58 Å. One Ni lies 0.76 Å sideways from a site of Mo, with 5 Te at 2.49 Å and 2 Mo at 2.98 Å. A site of Te is empty, and around it Mo–Mo is 4.19 Å, against 3.51 Å in the perfect sheet.", "largest_moments_μB": ["Mo 1.28", "Mo 1.28", "Mo -0.66", "Mo -0.66", "Mo -0.28", "Te -0.14", "Mo -0.12"], "Bader_charges_e": ["Te -0.27", "Ni -0.04"], "one_electron_levels_in_the_gap_eV": {"HSE06": ["0.16: up, filled, 65% on Mo, 34% on Te", "0.21: up, filled, 66% on Mo, 32% on Te", "1.13: up, empty, 55% on Mo, 32% on Te, 13% on Ni", "1.45: up, empty, 67% on Mo, 33% on Te", "1.55: up, empty, 56% on Te, 41% on Mo", "0.15: down, filled, 72% on Mo, 27% on Te", "0.27: down, filled, 68% on Mo, 30% on Te", "1.20: down, empty, 49% on Mo, 37% on Te, 14% on Ni"], "r²SCAN+rVV10 with spin–orbit coupling": ["0.15 (×3): filled", "0.26: filled", "0.72: empty", "0.78: empty", "0.92: empty", "0.96: empty"]}, "charge_correction_eV": 0.62, "nearest_atoms": ["Te 0.00 0.48 0.00", "Ni 0.00 -2.02 0.00", "Te 1.80 -2.25 -1.70", "Te -1.80 -2.25 -1.70", "Te -1.80 -2.25 1.70", "Te 1.80 -2.25 1.70", "Mo 2.09 1.99 0.00", "Mo -2.10 1.99 0.00", "Mo -1.87 -4.34 0.00", "Mo 1.87 -4.34 0.00", "Te 1.77 3.83 -1.88", "Te 1.77 3.83 1.88", "Te -1.77 3.83 -1.88", "Te -1.77 3.84 1.88", "Te 3.58 0.74 1.86", "Te 3.59 0.74 -1.85", "Te -3.58 0.74 1.86", "Te -3.58 0.74 -1.85", "Mo 3.68 -1.24 0.00", "Mo -3.68 -1.24 0.00", "Te 0.00 -5.29 1.75", "Te 0.00 -5.29 -1.75", "Mo 0.00 4.66 0.00"], "next_states_found": [{"higher_by_eV": {"HSE06": 0.01}, "net_spin_μB": 3, "structure": "One Te lies 1.78 Å inwards and 0.26 Å sideways from a site of Te, with 1 Ni at 2.52 Å and 2 Mo at 2.57 and 2.60 Å. One Ni lies 0.74 Å sideways from a site of Mo, with 5 Te at 2.49 (×4) and 2.52 Å and 2 Mo at 2.99 Å. A site of Te is empty, and around it Mo–Mo is 4.12 Å, against 3.51 Å in the perfect sheet. Of the host's atoms, these have drawn together: Mo–Mo from 3.51 to 3.10 Å. Its moments are opposed (a broken-symmetry state), so this isn't a true gap between multiplets."}, {"higher_by_eV": {"HSE06": 0.15}, "net_spin_μB": 5, "structure": "One Te lies 1.79 Å inwards and 0.25 Å sideways from a site of Te, with 1 Ni at 2.53 Å and 2 Mo at 2.58 Å. One Ni lies 0.74 Å sideways from a site of Mo, with 5 Te at 2.49 (×4) and 2.53 Å and 2 Mo at 3.00 Å. A site of Te is empty, and around it Mo–Mo is 4.02 Å, against 3.51 Å in the perfect sheet. Of the host's atoms, these have drawn together: Mo–Mo from 3.51 to 3.12 Å (×2)."}]}, {"charge": -2, "method": "HSE06", "net_spin_μB": 2, "structure": "One Te lies 1.79 Å inwards and 0.23 Å sideways from a site of Te, with 1 Ni at 2.56 Å and 2 Mo at 2.58 Å. One Ni lies 0.77 Å sideways from a site of Mo, with 5 Te at 2.49 (×4) and 2.56 Å and 2 Mo at 2.97 Å. A site of Te is empty, and around it Mo–Mo is 4.19 Å, against 3.51 Å in the perfect sheet.", "largest_moments_μB": ["Mo 1.35", "Mo 1.34", "Mo -0.63", "Mo -0.63", "Ni 0.44", "Mo -0.30", "Mo 0.14"], "Bader_charges_e": ["Te -0.28", "Ni +0.03"], "one_electron_levels_in_the_gap_eV": {"HSE06": ["0.18 (×2): up, filled, 66% on Mo, 32% on Te", "0.67: up, filled, 59% on Mo, 34% on Te, 7% on Ni", "1.48: up, empty, 68% on Mo, 32% on Te", "0.21: down, filled, 71% on Mo, 27% on Te", "0.42: down, filled, 67% on Mo, 31% on Te", "1.50: down, empty, 55% on Mo, 32% on Te, 13% on Ni"], "r²SCAN+rVV10 with spin–orbit coupling": ["0.18 (×2): filled", "0.21: filled", "0.41: filled", "0.58: filled", "0.97: empty"]}, "charge_correction_eV": 2.54, "nearest_atoms": ["Te 0.00 0.52 0.00", "Ni 0.00 -2.04 0.00", "Te 1.79 -2.27 -1.71", "Te -1.79 -2.27 1.71", "Te -1.79 -2.27 -1.71", "Te 1.79 -2.27 1.71", "Mo 2.09 2.04 0.00", "Mo -2.09 2.04 0.00", "Mo -1.83 -4.38 0.00", "Mo 1.83 -4.38 0.00", "Te -1.76 3.85 1.89", "Te 1.76 3.85 1.89", "Te -1.76 3.85 -1.89", "Te 3.56 0.72 1.83", "Te 3.56 0.72 -1.83", "Te 1.76 3.85 -1.89", "Te -3.56 0.72 1.83", "Te -3.56 0.72 -1.83", "Mo 3.68 -1.29 0.00", "Mo -3.68 -1.29 0.00", "Te 0.00 -5.32 1.77", "Te 0.00 -5.32 -1.77", "Mo 0.00 4.67 0.00"], "next_states_found": [{"higher_by_eV": {"HSE06": 0.03}, "net_spin_μB": 0, "structure": "One Te lies 1.78 Å inwards and 0.24 Å sideways from a site of Te, with 2 Mo at 2.56 Å and 1 Ni at 2.58 Å. One Ni lies 0.78 Å sideways from a site of Mo, with 5 Te at 2.49 (×4) and 2.58 Å and 2 Mo at 2.99 Å. A site of Te is empty, and around it Mo–Mo is 4.13 Å, against 3.51 Å in the perfect sheet. Its moments are opposed (a broken-symmetry state), so this isn't a true gap between multiplets."}, {"higher_by_eV": {"HSE06": 0.06}, "net_spin_μB": 2, "structure": "One Te lies 1.78 Å inwards and 0.22 Å sideways from a site of Te, with 2 Mo at 2.55 and 2.58 Å and 1 Ni at 2.57 Å. One Ni lies 0.76 Å sideways from a site of Mo, with 5 Te at 2.48 (×2), 2.50 (×2) and 2.57 Å and 2 Mo at 2.99 and 3.04 Å. A site of Te is empty, and around it Mo–Mo is 4.06 Å, against 3.51 Å in the perfect sheet. Of the host's atoms, these have drawn together: Mo–Mo from 3.51 to 3.10 Å. Its moments are opposed (a broken-symmetry state), so this isn't a true gap between multiplets."}]}], "lowest_neutral_shapes_of_the_search": [{"method": "r²SCAN+rVV10, roughly, in the small cell", "above_the_lowest_eV": 0.0, "net_spin_μB": 2, "structure": "One Te lies 1.79 Å inwards and 0.23 Å sideways from a site of Te, with 1 Ni at 2.50 Å and 2 Mo at 2.56 and 2.62 Å. One Ni lies 0.69 Å sideways from a site of Mo, with 5 Te at 2.50 Å and 2 Mo at 2.96 and 3.05 Å. A site of Te is empty, and around it Mo–Mo is 4.29 Å, against 3.54 Å in the perfect sheet. Of the host's atoms, these have drawn together: Mo–Mo from 3.54 to 3.13 Å."}, {"method": "r²SCAN+rVV10, roughly, in the small cell", "above_the_lowest_eV": 0.29, "net_spin_μB": 0, "structure": "One Te lies in the sheet's middle plane, in a hollow, with 1 Ni at 2.41 Å and 2 Mo at 2.54 Å. One Ni lies 0.99 Å sideways from a site of Mo, with 5 Te at 2.41 and 2.52 (×4) Å and 2 Mo at 2.87 Å. A site of Te is empty, and around it Mo–Mo is 3.01 Å, against 3.54 Å in the perfect sheet. A site of Te is empty, and around it Mo–Mo is 3.01 Å, against 3.54 Å in the perfect sheet. Of the host's atoms, these have drawn together: Mo–Mo from 3.54 to 3.01 Å and Mo–Mo from 3.54 to 3.11 Å (×2)."}, {"method": "r²SCAN+rVV10, roughly, in the small cell", "above_the_lowest_eV": 0.35, "net_spin_μB": 0, "structure": "One Te lies 1.39 Å inwards and 0.37 Å sideways from a site of Te, with 1 Ni at 2.51 Å and 2 Mo at 2.58 and 2.60 Å. One Ni lies 0.09 Å along the normal and 0.82 Å sideways from a site of Mo, with 5 Te at 2.49 (×3) and 2.51 (×2) Å and 2 Mo at 2.93 and 2.95 Å. A site of Te is empty, and around it Mo–Mo is 4.11 Å, against 3.54 Å in the perfect sheet."}], "run_times": ["r²SCAN+rVV10 single point in our DFT code (36 atoms): 14 s on 4 vCPUs (AMD EPYC).", "r²SCAN+rVV10 rough relaxations of the search, up to eight in turn, in our DFT code, 21 runs (35 atoms): 89 to 1,394 s each on 4 vCPUs (AMD EPYC 9755).", "relaxations with a learned potential, and not DFT (35 atoms): 11 s on one shared H100.", "r²SCAN+rVV10 single point in our DFT code, 7 runs (107 to 108 atoms): 43 to 279 s each on 16 vCPUs (AMD EPYC, AMD EPYC 9755, Intel Xeon 6975P-C).", "r²SCAN+rVV10 relaxation in our DFT code, 22 runs (107 atoms): 206 to 752 s each on 16 vCPUs (AMD EPYC 9755, Intel Xeon 6975P-C, Intel Xeon Platinum 8488C).", "HSE06 single point in our DFT code (108 atoms): 14 s on one H100.", "HSE06 relaxation in our DFT code, 20 runs (107 atoms): 24 to 57 s each on one H100.", "HSE06 search for a lower electronic state in our DFT code, 6 runs (107 atoms): 74 to 157 s each on one H100.", "r²SCAN+rVV10 search for a lower electronic state in our DFT code, 5 runs (107 atoms): 909 to 2,149 s each on 16 vCPUs (AMD EPYC 9755).", "screened hybrid single point in our DFT code (108 atoms): 31 s on one H200.", "screened hybrid single point with a search for a lower electronic state in our DFT code, 5 runs (107 atoms): 147 to 168 s each on one H100.", "rev-vdW-DF2 single point in our DFT code (108 atoms): 26 s on 16 vCPUs (AMD EPYC).", "rev-vdW-DF2 relaxation with a search for a lower electronic state in our DFT code, 5 runs (107 atoms): 414 to 568 s each on 16 vCPUs (AMD EPYC 9755, Intel Xeon 6975P-C, Intel Xeon Platinum 8488C).", "r²SCAN+rVV10 spin–orbit single point in our DFT code (108 atoms): 15 s on one H200.", "r²SCAN+rVV10 spin–orbit single point with a search for a lower electronic state in our DFT code, 5 runs (107 atoms): 62 to 75 s each on one H100."]}